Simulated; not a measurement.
{"formula": "La4PrN5", "space_group": "Immm", "property": "relaxed structure and formation energy", "method": {"name": "r²SCAN", "program": "our DFT code", "known_error": "On compounds of trivalent lanthanides with 4f in the core in our tests, it missed measured volumes by 1.5% and five formation enthalpies by 0.1 eV per atom on average. Its competing phases and elements may have used any of our builds. Put on one zero, their energies agreed within 0.13 meV per atom in nine of ten, but about one magnetic run in fifty ended in another state."}, "notes": ["A learned potential took the relaxation's first steps, and DFT finished it. No distortion of lower symmetry was looked for, except any that an order of spins or orbitals brings, so the crystal may be unstable against one.", "The hull is built from a list of measured and predicted phases of these elements, in the same method. Most of those were relaxed by a learned potential and then loosely by DFT, which in a few left the potential's cell as it was.", "A label such as La1 counts that element's sites, in the structure's order.", "Our list of phases has no other structure of this formula, so none was compared.", "Pr is calculated as trivalent, with its 4f electrons held in the core, so their moment and levels are left out. Its PAW file is pslibrary's, regenerated with an added f projector that was set by agreement with VASP.", "Holding 4f in the core leaves false steps in formation energy from one lanthanide to the next. The energy above the hull mostly cancels these steps. A frozen 4f shell overstates the lanthanides' contraction. In our r²SCAN tests against measured cells, insulators' volumes were typically 2% too large with Pr or Nd and 1 to 2% too small with Dy to Tm, against 0.5% too large with Y, La or Lu."], "caution": "Some of these results are doubtful; see the notes after them.", "values": {"formation_energy_eV_per_atom": -1.515, "energy_above_hull_meV_per_atom": 10, "band_gap_eV": 0.22, "gap_is_direct": true, "least_direct_gap_eV": 0.22, "density_g_per_cm3": 6.89, "volume_Å3_per_atom": 18.47, "magnetic_order_without_4f_moments": "none", "dimensions_of_bonding": 3, "is_polar": false, "nearest_neighbours_Å": {"Pr–N": 2.63, "La–N": 2.64}, "neighbours": {"La1": "6 N (4 at 2.64 and 2 at 2.66 Å), 1 Pr at 3.73 Å and 11 La (10 at 3.74 and 1 at 3.76 Å) [LaN₆ octahedron]", "La2": "6 N (4 at 2.64 and 2 at 2.66 Å), 8 La (1 at 3.72, 6 at 3.74 and 1 at 3.76 Å) and 4 Pr at 3.73 Å [LaN₆ octahedron]", "Pr": "6 N (4 at 2.63 and 2 at 2.64 Å), 10 La at 3.73 Å and 2 Pr at 3.74 Å [PrN₆ octahedron]", "N1": "4 La at 2.64 Å and 2 Pr at 2.64 Å", "N2": "2 Pr at 2.63 Å and 4 La (2 at 2.64 and 2 at 2.66 Å)", "N3": "6 La (4 at 2.64 and 2 at 2.66 Å)"}, "lowest_mixture_of_other_formulas": [{"formula": "LaN", "space_group": "I4mm", "share_of_atoms": 0.75, "formation_energy_eV_per_atom": -1.531, "structure_is_from": "our own calculations"}, {"formula": "LaPr4N5", "space_group": "I4", "share_of_atoms": 0.25, "formation_energy_eV_per_atom": -1.506, "structure_is_from": "Alexandria"}], "energy_above_that_mixture_meV_per_atom": 10}, "structure": {"cell": {"a": 3.738, "b": 5.285, "c": 18.702}, "sites": [["La", "4i", 0, 0, 0.1997], ["La", "4i", 0, 0, 0.4007], ["Pr", "2a", 0, 0, 0], ["N", "2d", 0.5, 0, 0.5], ["N", "4j", 0.5, 0, 0.0986], ["N", "4j", 0.5, 0, 0.2994]], "relaxed_in": "r²SCAN", "before_relaxation": {"source": "a calculated one from the Alexandria database", "space_group": "Immm", "cell": {"a": 3.743, "b": 5.281, "c": 18.722}, "sites": [["La", "4i", 0, 0, 0.1997], ["La", "4i", 0, 0, 0.4007], ["Pr", "2a", 0, 0, 0], ["N", "2d", 0.5, 0, 0.5], ["N", "4j", 0.5, 0, 0.0987], ["N", "4j", 0.5, 0, 0.2993]]}}, "notes_on_the_results": {"notes": ["With a gap as narrow as this crystal's, r²SCAN can put the wrong valley lowest, as it does in Ge.", "Through its 6 N, La1 shares edges with 11 La and 1 Pr, and corners with 4 La (La–N–La 179 to 180°) and 2 Pr. Through its 6 N, La2 shares edges with 8 La and 4 Pr, and corners with 6 La (La–N–La 179 to 180°). Through its 6 N, Pr shares edges with 10 La and 2 Pr, and corners with 4 La and 2 Pr (Pr–N–Pr 180°).", "The formation energy is relative to double hcp La, double hcp Pr and N₂ molecules.", "The LaN in the mixture lies 12 meV per atom below a measured form, which is in space group Fm-3m (COD 1537959).", "The relaxed crystal is itself among the listed phases, one from Alexandria.", "No moments survive from a start with parallel spins.", "The band gap is direct, at the zone-boundary point k = (0, 0, 1). Here k is in the reciprocal axes of the conventional cell.", "In r²SCAN, a gap as narrow as this crystal's is often half the real one, or less."]}, "run_times": {"relaxation_and_ground_state": ["The learned potential PET-OMat, first guess at the structure, which DFT may not use (10 atoms): 11 s on 4 vCPUs (AMD EPYC).", "Our DFT code, r²SCAN single point, 5 runs (10 atoms): from 12 s (240 k-points) to 18 s (60 k-points, spin-polarised, light settings) on 4 vCPUs (Intel Xeon), summing to 73 s.", "Our DFT code, r²SCAN relaxation (10 atoms, 240 k-points, 5 steps): 11 s on 16 vCPUs (Intel Xeon).", "Our DFT code, r²SCAN single point with band energies (10 atoms, 120 k-points, bands at 117 k-points): 13 s on 16 vCPUs (Intel Xeon).", "Our DFT code, r²SCAN single point with band energies (10 atoms, 120 k-points, bands at 16 k-points): 20 s on 4 vCPUs (Intel Xeon).", "Together these used 13 vCPU-minutes."]}}